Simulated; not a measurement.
{"formula": "La2CoO5", "space_group": "P1", "property": "electric field gradients and quadrupole couplings", "method": {"name": "r²SCAN+U (U = 2.3 eV on Co)", "program": "dft", "known_error": "In our tests on 74 crystals, none a known magnet or with a U, 83 quadrupole couplings lay typically 10% from the measured ones, but small ones can be far off, and in four salts with nearly degenerate d orbitals Fe's Mössbauer splittings were mostly 1.6 to 3 times too large."}, "notes": ["The gradients are for atoms at rest. Vzz is the tensor's principal value of largest size. A coupling is the size of eQVzz/h, for the isotope's tabulated quadrupole moment Q (Stone, IAEA, INDC(NDS)-0833, 2021). A site's number counts its element's sites in the structure's order.", "The gradients are those of the magnetic state, whose order, uneven filling of the orbitals or slight distortion can give a site a gradient or an asymmetry that the structure's symmetry forbids. Where it makes a site's atoms differ, the largest is given. An NQR line leaves out the hyperfine field of that order, which would split it.", "The remaining notes are on the crystal's structure and ground state.", "In our tests on oxides, the gap in r²SCAN with a U missed measured ones by 0.5 eV on average, and was about as often too wide as too narrow.", "r²SCAN+U can choose the wrong magnetic order, or give one to a crystal that really has none."], "caution": "Some of these results are doubtful; see the notes after them.", "values": {"sites": {"La1": {"Vzz_1e21_V_per_m2": 14.3, "asymmetry": 0.16, "isotope": "139La", "quadrupole_coupling_size_MHz": 71.1, "highest_NQR_line_MHz": 15.2}, "La2": {"Vzz_1e21_V_per_m2": 4.5, "asymmetry": 0.98, "isotope": "139La", "quadrupole_coupling_size_MHz": 22.4, "highest_NQR_line_MHz": 4.31}, "La3": {"Vzz_1e21_V_per_m2": 4.37, "asymmetry": 0.98, "isotope": "139La", "quadrupole_coupling_size_MHz": 21.8, "highest_NQR_line_MHz": 4.18}, "La4": {"Vzz_1e21_V_per_m2": -4.33, "asymmetry": 0.98, "isotope": "139La", "quadrupole_coupling_size_MHz": 21.6, "highest_NQR_line_MHz": 4.15}, "La5": {"Vzz_1e21_V_per_m2": 14.3, "asymmetry": 0.22, "isotope": "139La", "quadrupole_coupling_size_MHz": 71.2, "highest_NQR_line_MHz": 15.2}, "La6": {"Vzz_1e21_V_per_m2": 4.63, "asymmetry": 0.87, "isotope": "139La", "quadrupole_coupling_size_MHz": 23.1, "highest_NQR_line_MHz": 4.54}, "La7": {"Vzz_1e21_V_per_m2": 14.3, "asymmetry": 0.18, "isotope": "139La", "quadrupole_coupling_size_MHz": 71.2, "highest_NQR_line_MHz": 15.2}, "La8": {"Vzz_1e21_V_per_m2": 14.2, "asymmetry": 0.12, "isotope": "139La", "quadrupole_coupling_size_MHz": 70.6, "highest_NQR_line_MHz": 15.1}, "Co1": {"Vzz_1e21_V_per_m2": -10.7, "asymmetry": 0.79, "Vzz_axis": "at 82° to its shortest bond (to O)", "isotope": "59Co", "quadrupole_coupling_size_MHz": 109, "highest_NQR_line_MHz": 21.8}, "Co2": {"Vzz_1e21_V_per_m2": -10.9, "asymmetry": 0.69, "Vzz_axis": "at 79° to its shortest bond (to O)", "isotope": "59Co", "quadrupole_coupling_size_MHz": 110, "highest_NQR_line_MHz": 22.5}, "Co3": {"Vzz_1e21_V_per_m2": -10.7, "asymmetry": 0.74, "Vzz_axis": "at 81° to its shortest bond (to O)", "isotope": "59Co", "quadrupole_coupling_size_MHz": 109, "highest_NQR_line_MHz": 22.0}, "Co4": {"Vzz_1e21_V_per_m2": -10.8, "asymmetry": 0.78, "Vzz_axis": "at 81° to its shortest bond (to O)", "isotope": "59Co", "quadrupole_coupling_size_MHz": 109, "highest_NQR_line_MHz": 21.9}, "O1": {"Vzz_1e21_V_per_m2": 0.33, "asymmetry": 0.57, "isotope": "17O", "quadrupole_coupling_size_MHz": 0.205, "highest_NQR_line_MHz": 0.058}, "O2": {"Vzz_1e21_V_per_m2": 5.84, "asymmetry": 0.48, "isotope": "17O", "quadrupole_coupling_size_MHz": 3.61, "highest_NQR_line_MHz": 1.04}, "O3": {"Vzz_1e21_V_per_m2": 8.06, "asymmetry": 0.28, "isotope": "17O", "quadrupole_coupling_size_MHz": 4.99, "highest_NQR_line_MHz": 1.47}, "O4": {"Vzz_1e21_V_per_m2": 5.94, "asymmetry": 0.47, "isotope": "17O", "quadrupole_coupling_size_MHz": 3.67, "highest_NQR_line_MHz": 1.06}, "O5": {"Vzz_1e21_V_per_m2": 13.5, "asymmetry": 0.16, "isotope": "17O", "quadrupole_coupling_size_MHz": 8.39, "highest_NQR_line_MHz": 2.5}, "O6": {"Vzz_1e21_V_per_m2": 6.0, "asymmetry": 0.47, "isotope": "17O", "quadrupole_coupling_size_MHz": 3.71, "highest_NQR_line_MHz": 1.07}, "O7": {"Vzz_1e21_V_per_m2": 6.88, "asymmetry": 0.13, "isotope": "17O", "quadrupole_coupling_size_MHz": 4.26, "highest_NQR_line_MHz": 1.27}, "O8": {"Vzz_1e21_V_per_m2": 7.98, "asymmetry": 0.27, "isotope": "17O", "quadrupole_coupling_size_MHz": 4.94, "highest_NQR_line_MHz": 1.46}, "O9": {"Vzz_1e21_V_per_m2": 0.34, "asymmetry": 0.24, "isotope": "17O", "quadrupole_coupling_size_MHz": 0.21, "highest_NQR_line_MHz": 0.062}, "O10": {"Vzz_1e21_V_per_m2": 8.0, "asymmetry": 0.26, "isotope": "17O", "quadrupole_coupling_size_MHz": 4.95, "highest_NQR_line_MHz": 1.47}, "O11": {"Vzz_1e21_V_per_m2": 0.35, "asymmetry": 0.34, "isotope": "17O", "quadrupole_coupling_size_MHz": 0.214, "highest_NQR_line_MHz": 0.063}, "O12": {"Vzz_1e21_V_per_m2": 6.96, "asymmetry": 0.12, "isotope": "17O", "quadrupole_coupling_size_MHz": 4.31, "highest_NQR_line_MHz": 1.29}, "O13": {"Vzz_1e21_V_per_m2": 5.84, "asymmetry": 0.47, "isotope": "17O", "quadrupole_coupling_size_MHz": 3.61, "highest_NQR_line_MHz": 1.04}, "O14": {"Vzz_1e21_V_per_m2": 13.4, "asymmetry": 0.17, "isotope": "17O", "quadrupole_coupling_size_MHz": 8.3, "highest_NQR_line_MHz": 2.48}, "O15": {"Vzz_1e21_V_per_m2": 13.6, "asymmetry": 0.16, "isotope": "17O", "quadrupole_coupling_size_MHz": 8.43, "highest_NQR_line_MHz": 2.52}, "O16": {"Vzz_1e21_V_per_m2": 13.2, "asymmetry": 0.16, "isotope": "17O", "quadrupole_coupling_size_MHz": 8.2, "highest_NQR_line_MHz": 2.45}, "O17": {"Vzz_1e21_V_per_m2": 6.9, "asymmetry": 0.13, "isotope": "17O", "quadrupole_coupling_size_MHz": 4.27, "highest_NQR_line_MHz": 1.28}, "O18": {"Vzz_1e21_V_per_m2": 0.29, "asymmetry": 0.68, "isotope": "17O", "quadrupole_coupling_size_MHz": 0.18, "highest_NQR_line_MHz": 0.05}, "O19": {"Vzz_1e21_V_per_m2": 6.81, "asymmetry": 0.13, "isotope": "17O", "quadrupole_coupling_size_MHz": 4.22, "highest_NQR_line_MHz": 1.26}, "O20": {"Vzz_1e21_V_per_m2": 8.0, "asymmetry": 0.27, "isotope": "17O", "quadrupole_coupling_size_MHz": 4.95, "highest_NQR_line_MHz": 1.46}}}, "structure": {"cell": {"a": 4.068, "b": 10.886, "c": 11.041, "alpha": 90.03, "beta": 90.58, "gamma": 90.44}, "sites": [["La", "1a", 0, 0, 0], ["La", "1a", -0.0032, 0.5627, 0.2787], ["La", "1a", 0.0072, 0.063, 0.6483], ["La", "1a", 0.4865, 0.29, 0.1481], ["La", "1a", 0.5008, 0.8532, 0.4268], ["La", "1a", 0.5015, 0.79, 0.7785], ["La", "1a", 0.5062, 0.3529, 0.5001], ["La", "1a", 0.9888, 0.5, 0.9266], ["Co", "1a", 0.4422, 0.7173, 0.0768], ["Co", "1a", 0.5538, 0.2176, 0.8501], ["Co", "1a", 0.9446, 0.6356, 0.5766], ["Co", "1a", 0.9481, 0.1359, 0.3498], ["O", "1a", 0.0055, 0.902, 0.8087], ["O", "1a", 0.0066, 0.9811, 0.4148], ["O", "1a", 0.0057, 0.2209, 0.4881], ["O", "1a", 0.0102, 0.4814, 0.5123], ["O", "1a", 0.0184, 0.6646, 0.0823], ["O", "1a", 0.4805, 0.3713, 0.9139], ["O", "1a", 0.4898, 0.7225, 0.2344], ["O", "1a", 0.4913, 0.6322, 0.9385], ["O", "1a", 0.4941, 0.4504, 0.3086], ["O", "1a", 0.499, 0.1324, 0.9881], ["O", "1a", 0.5029, 0.9509, 0.6183], ["O", "1a", 0.5069, 0.2235, 0.6925], ["O", "1a", 0.5076, 0.8718, 0.0124], ["O", "1a", 0.523, 0.6886, 0.582], ["O", "1a", 0.5241, 0.1878, 0.3443], ["O", "1a", 0.9731, 0.1639, 0.8445], ["O", "1a", 0.9897, 0.6299, 0.7342], ["O", "1a", 0.9866, 0.4022, 0.1179], ["O", "1a", 0.9898, 0.1304, 0.1924], ["O", "1a", 0.9977, 0.7207, 0.4385]], "relaxed_in": "r²SCAN+U (U = 2.3 eV on Co)", "starting_structure": "a calculated one from the Alexandria database"}, "ground_state": {"method": "r²SCAN+U", "program": "dft", "energy_above_hull_meV_per_atom": 92, "magnetic_order": "antiferromagnetic", "kind_of_order_is_decided_in_this_method": false}, "notes_on_the_results": {"notes": ["By Löwdin's projections, Co1's d orbitals hold 6.98 electrons, and dxy + dx²−y² − (dxz + dyz)/2 − dz² is −0.56, with z along the axis of Vzz; Co2's d orbitals hold 6.98 electrons, and dxy + dx²−y² − (dxz + dyz)/2 − dz² is −0.59, with z along the axis of Vzz; Co4's d orbitals hold 6.98 electrons, and dxy + dx²−y² − (dxz + dyz)/2 − dz² is −0.56, with z along the axis of Vzz. These counts move charge from anions to cations, so they compare only between sites with like neighbours, and to about 0.03 electron. A positive imbalance makes Vzz more positive, but uneven p orbitals, which aren't counted, often outweigh it.", "Where the asymmetry is near 1, Vzz's sign and axis say little.", "The remaining notes are on the crystal's structure and ground state.", "Started from a learned potential's guess instead, DFT relaxes the crystal into another form, with space group P1 and 15.28 Å³ per atom, which is 4 meV per atom lower.", "The magnetic order is undecided, since the lowest states are too close to rank with confidence.", "The electrons with a U may settle in several states, and this is the lowest that a search found in this cell."]}, "run_times": {"this_property": ["r²SCAN+U single point with electric field gradients (64 atoms, 48 k-points, spin-polarised): 16 min on 16 vCPUs (AMD EPYC).", "r²SCAN+U single point (64 atoms, 48 k-points, spin-polarised): 22 min on 16 vCPUs (AMD EPYC).", "Together these used 10 vCPU-hours."]}}